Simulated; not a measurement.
{"formula": "BaSrSi4", "space_group": "C222_1", "property": "optical response and colour of a metal", "method": {"name": "r²SCAN", "program": "dft", "known_error": "In our tests on 21 metals, its reflectance near 633 nm missed the measured one by 4 percentage points in the median, but by 19 to 28 in copper, TiN and AuAl₂, and in an earlier test by 38 in VN."}, "notes": ["The spectrum is that of independent particles, without local fields or spin–orbit coupling. The free electrons' damping isn't calculated, but taken as 0.1 eV. The transitions between bands are smeared by 0.1 eV, and their lifetimes, which would smooth peaks and dips, are left out.", "A reflectance is a flat surface's at normal incidence, and the colour is that of its mirror reflection in daylight. They and ε are means over polarisations. The film is free-standing and has that mean ε, and the sunlight is AM1.5G. The sphere is far smaller than the wavelength, and a value for a range is a mean over photon energy. The dip is the lowest clear local minimum from 390 to 750 nm, and its place is only rough."], "caution": "Some of these results are doubtful; see the notes after them.", "structure": {"cell": {"a": 9.355, "b": 9.43, "c": 6.642}, "sites": [["Ba", "4b", 0, 0.1244, 0.25], ["Sr", "4a", 0.3751, 0, 0], ["Si", "8c", 0.1268, 0.2093, 0.7917], ["Si", "8c", 0.2021, 0.3769, 0.0466]], "relaxed_in": "r²SCAN", "starting_structure": "a calculated one from the Materials Project"}, "values": {"unscreened_plasma_energy_of_free_electrons_eV": null, "polarisation_of_plasmon_and_onset": "none, as they are those of the mean ε", "lowest_plasmon_eV": null, "interband_onset_eV": null, "reflectance_percent": {"450 nm": 52, "550 nm": 56, "633 nm": 51, "650 nm": 50}, "permittivity_at_633_nm": {"ε1": 20, "ε2": 22}, "dip_in_reflectance": {"wavelength_nm": 700, "reflectance_percent": 48}, "interband_ε2": {"0.5 eV": 4.8, "0.75 eV": 3.4, "1 eV": 5.1, "1.25 eV": 7.1, "1.5 eV": 28, "2 eV": 24, "3 eV": 17, "5 eV": 9.0}, "colour_CIELAB": {"L*": 79, "a*": -4, "b*": 3, "C*": 5}, "sunlight_absorbed_by_an_opaque_piece_percent": 50, "daylight_through_a_10_nm_film_percent": 16, "width_of_hyperbolic_range_eV": 0.0, "absorption_of_a_small_sphere_in_water_um2_per_um3": {"400 to 700 nm": 11, "700 to 1350 nm": 2.0}, "mean_interband_ε2_from_800_to_2500_nm": 8.4}, "ground_state": {"method": "r²SCAN", "program": "dft", "energy_above_hull_meV_per_atom": 13, "magnetic_order": "none"}, "notes_on_the_results": {"notes": ["In this method it is a semimetal, whose few free carriers depend on how the Fermi level is smeared. Their plasma energy comes out about 0.6 eV (0.6 along a, 0.5 along b and 0.6 along c), which is too rough to count as a value, and the plasmon gets none either.", "Up to 8 eV, the mean ε₂ of the transitions between bands has local peaks of 29 at 1.6 eV and 30 at 2.2 eV. It is already over 1 at 0.3 eV, the lowest energy that is looked at, so no onset is given.", "At 633 nm, depending on the polarisation, it reflects 53% along a, 50% along b and 51% along c, a contrast of 3 points.", "The absorption of a small sphere of it in water has no strong, clear peak between 0.5 and 5 eV, but rises to 59 μm² per μm³ by 5 eV. The sphere's plasmon needs ε₁ near −3.5 and a small ε₂.", "From 3.42 eV to 3.63 eV, ε₁ is negative for one polarisation and positive for another, and that is the widest of several such stretches. But to count as hyperbolic it has to be larger in size than ε₂ in both, and no such range is 0.05 eV wide. Within that stretch it comes nearest at 3.52 eV, where ε is −1.3 + 13i along a, 0.63 + 12i along b and −0.29 + 12i along c.", "The remaining notes are on the crystal's structure and ground state.", "Learned potentials relaxed some other structures of this formula and put them higher, and DFT didn't calculate them, so one may still be lower.", "The ground state's bands, in r²SCAN, touch or overlap only slightly, and that functional can close a real gap."]}, "run_times": {"this_property": ["r²SCAN single point with independent-particle optics (12 atoms, 200 k-points, 100-point k-mesh for the optics, 138 bands, k·p interpolation between the k-points): 2.5 min on 4 vCPUs (AMD EPYC)."]}}